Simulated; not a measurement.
{"formula": "Cr2Te3", "space_group": "P-31c", "property": "surface energy and work function", "of": {"face": "(0 0 0 1)", "terminations": ["Cr, with 3 Te at 1.61 Å beneath it as cut", "3 Te, with Cr at 1.40 Å beneath it as cut"]}, "method": {"name": "r²SCAN on a slab", "program": "dft", "known_error": "In our r²SCAN tests on four faces of Fe and Ni, work functions were 0.25 to 1.0 eV too low, and Fe's mean surface energy matched measurement; other magnets' are untested."}, "notes": ["The slab was started in the crystal's magnetic order, and no other was tried at the face.", "The surface stress is rough: in our test on one face of a metal, it went from 0.8 to 1.9 N/m with the mesh and the thickness.", "The moments are sizes, for each element's outermost atoms, however deep those lie. Each is within a sphere whose radius is about 0.4 of its atom's shortest bond, so a change in that bond at the face changes the value by that alone.", "The cut breaks 7.3 Cr–Te (2.78 Å) bonds per nm², for the two new faces together.", "The slab's two sides differ, so its energy and stress are their means, and any pair of numbers is in the order of the terminations.", "The slab is bare and stoichiometric. A learned potential (PET-OMat) chose its cut and starting positions, from which r²SCAN relaxed it, with its middle held. A reconstruction may have been missed, and no other thickness was tried.", "The values leave out spin–orbit coupling.", "The remaining notes are on the crystal's structure and ground state.", "r²SCAN can give a metal moments that are too large, or that the real one lacks, and can choose the wrong order.", "r²SCAN's large moments on Cr made several metals' volumes over 5% too large in our tests."], "caution": "The crystal's structure or ground state is in some doubt; see the notes after the results.", "structure": {"cell": {"a": 6.898, "c": 12.491}, "sites": [["Cr", "2b", 0, 0, 0], ["Cr", "2c", "1/3", "2/3", 0.25], ["Cr", "4f", "1/3", "2/3", -0.0086], ["Te", "12i", -0.0079, 0.3289, 0.6208]], "relaxed_in": "r²SCAN", "starting_structure": "a measured one from the Crystallography Open Database", "slab": {"atoms": 20, "thickness_A": 12.5, "surface_cell": {"a": 6.9, "b": 6.9, "gamma": 120.0}}}, "values": {"mean_surface_energy_J_per_m2": 0.46, "work_function_eV": [3.94, 5.57], "mean_tensile_surface_stress_averaged_over_directions_N_per_m": 0.4, "outer_atoms_move_out_from_slab_middle_A": [{"Cr": -0.26}, {"Te": -0.02}], "moment_within_spheres_of_topmost_atoms_μB": [{"Cr": 3.79}, {"Cr": 3.18}], "their_moment_within_spheres_in_the_crystal_μB": [{"Cr": 3.36}, {"Cr": 3.23}]}, "ground_state": {"method": "r²SCAN", "program": "dft", "energy_above_hull_meV_per_atom": 0, "magnetic_order": "ferromagnetic"}, "notes_on_the_results": {"notes": ["Another cut of this face gives 0.43 J/m².", "The remaining notes are on the crystal's structure and ground state.", "Its volume ends 6% larger than in the measured structure from which it began, which is beyond the usual error."]}, "run_times": {"this_property": ["The learned potential PET-OMat, first guess at the structure, which DFT may not use (20 atoms): 9 s on 4 vCPUs (AMD EPYC).", "The learned potential PET-OMat, screening and relaxations of candidate slabs, 3 runs (at most 96 atoms): from 54 s (1 face) to 4.1 min (12 faces) on 16 vCPUs (AMD EPYC), summing to 6.7 min.", "r²SCAN relaxation in a fixed cell (20 atoms, 36 k-points, spin-polarised, cell with vacuum, 4 steps): 45 s on 16 vCPUs (AMD EPYC).", "r²SCAN relaxation in a fixed cell (40 atoms, 24 k-points, spin-polarised, cell with vacuum, 5 steps): 10 s on one H100 GPU.", "r²SCAN single point, 2 runs (20 atoms, spin-polarised): 2.1 min (384 k-points) and 2.7 min (64 k-points, cell with vacuum) on 4 vCPUs.", "r²SCAN single point, 2 runs (40 atoms, spin-polarised): 4.0 min (240 k-points) and 4.3 min (40 k-points, cell with vacuum) on 16 vCPUs.", "r²SCAN relaxation in a fixed cell, 3 runs (spin-polarised, cell with vacuum, 6 steps): from 3.3 min (40 atoms, 18 k-points) to 6.7 min (80 atoms, 9 k-points) on 16 vCPUs (AMD EPYC), summing to 15 min.", "r²SCAN single point, 6 runs (spin-polarised): from 2.9 min (20 atoms, 416 k-points) to 5.4 min (80 atoms, 16 k-points, cell with vacuum) on 16 vCPUs, summing to 23 min.", "Together these used 15 vCPU-hours and 10 s of an H100.", "These runs were for 5 cuts of its faces together."]}}